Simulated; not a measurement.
{"formula": "CuInTe2", "space_group": "I-42d", "property": "the electronic and static permittivities, Born charges and optical vibrations at Γ", "method": {"name": "the dielectric response, starting from the crystal as relaxed in r²SCAN+rVV10", "program": "our DFT code", "as_run": ["Our DFT code calculated the response to a field by perturbation theory in r²SCAN, and the vibrations at Γ from displacements in r²SCAN+rVV10, for the relaxed crystal."], "in_general": "Perturbation theory gives the electronic permittivity and, except in most magnets, the Born charges. Where it can't take the ground state's functional, another stands in. Harmonic vibrations give the ions' part. Against measurements, r²SCAN's electronic permittivity was typically 5% off (HSE06's 2%), at worst 31% high or 66% low, and the top frequency 3%. Across 120 crystals, r²SCAN's static permittivity was typically 4% off below 20, and 21% above. Our DFT code gives the electrons' response and force constants. A repeat uses VASP. Our own scripts take slopes where runs give only forces or Berry phases, impose symmetry and sum rules, find the modes, and apply Gonze and Lee's formulas.", "caveats": ["In our tests r²SCAN's ε∞ was 7% above measurement in GaAs, but 29% in Cu₂O, whose band edge has d states."]}, "notes": ["Our DFT code calculated the response to a field by perturbation theory in r²SCAN, and the vibrations at Γ from displacements in r²SCAN+rVV10, for the relaxed crystal."], "caution": "Some of these results are doubtful; see the notes after them.", "values": {"electronic_permittivity": null, "static_permittivity": null, "refractive_index": null, "birefringence": null, "lowest_optical_vibration_at_Γ_in_cm⁻¹": null, "highest_vibration_at_Γ_without_the_longitudinal_shift_in_cm⁻¹": null, "highest_vibration_at_Γ_with_the_longitudinal_shift_in_cm⁻¹": null}, "structure": {"cell": {"a": 6.199, "c": 12.415}, "sites": [["Cu", "4a", 0, 0, 0], ["In", "4b", 0, 0, 0.5], ["Te", "8d", 0.2156, 0.25, 0.125]], "relaxed_in": "r²SCAN+rVV10", "starting_structure": "a measured one from the Crystallography Open Database"}, "notes_on_the_results": {"notes": ["This tool's values are printed only as calculated, and are too unsure to count as results. The response to a field didn't converge with the k-points. Our DFT code puts the error of ε∞ at 3.", "Electronic permittivity ε∞, with the ions held: 11.91 in the plane of a and b and 11.45 along c, with a mean of 11.76. Well below the gap and above the vibrations, the mean gives a refractive index of 3.429, and the birefringence is 0.068, with the lower index for a field along c. In r²SCAN, whose gaps are usually too narrow, the least direct gap is only 0.46 eV, so the index and the figures that follow from it may be too large. In our tests r²SCAN's ε∞ was 7% above measurement in GaAs, but 29% in Cu₂O, whose band edge has d states.", "Born charges in e, as means over directions: Cu +0.84, In +2.75, Te −1.80 (principal values −2.49, −1.53 and −1.38).", "Static permittivity, with the ions free and the cell held: 13.8 in the plane of a and b and 14.2 along c, with a mean of 14.0. Of the 2.20 that the ions add to the mean, 0.76 comes from the vibration at 165 cm⁻¹ (kinetic energy 42% Te, 42% Cu and 16% In), 0.72 from that at 163 cm⁻¹ (47% Te, 37% In and 17% Cu) and 0.33 from that at 172 cm⁻¹ (47% Te and 43% In). The lowest vibration that adds 0.1 or more is at 62 cm⁻¹ (42% Te, 31% In and 26% Cu), and adds 0.20. The polar vibrations' mean frequency, weighted by what each adds and taken over inverse squares, is 129 cm⁻¹.", "Optical vibrations at Γ, without the longitudinal shift, in cm⁻¹: 49* (×2), 62*, 64* (×2), 69, 129, 131, 137* (×2), 142, 149, 163*, 165* (×2), 167* (×2), 172* (×2), 175*, 176. Those marked * are infrared-active. The lowest one's kinetic energy is 49% Te, 34% In and 17% Cu, and the highest one's 56% Te, 34% In and 11% Cu. With the field that a long polar wave brings, the highest frequency in any direction is 181 cm⁻¹, and that vibration's kinetic energy is 51% In and 43% Te."], "on_the_method": {"caveats": ["This tool's values are printed only as calculated, and are too unsure to count as results.", "In r²SCAN, whose gaps are usually too narrow, the least direct gap is only 0.46 eV, so the index and the figures that follow from it may be too large."]}}, "run_times": {"this_calculation": ["Our DFT code, r²SCAN+rVV10 finite-difference Γ-point phonons with their ground state (8 atoms, 144 k-points): 4.0 min on 16 vCPUs (AMD EPYC).", "Our DFT code, r²SCAN DFPT permittivity and Born charges with their ground state (8 atoms, 144 k-points, 1,152-point k-mesh for the field's response in a reduced basis): 4.0 min on 16 vCPUs (Intel Xeon).", "Our DFT code, r²SCAN DFPT permittivity and Born charges with their ground state (8 atoms, 800 k-points, 1,600-point k-mesh for the field's response in a reduced basis): 13 min on 32 vCPUs (AMD EPYC).", "Together these used 9.2 vCPU-hours."]}}